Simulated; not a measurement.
{"title": "Cl* + H* → HCl(g), at the two atoms of one dimer (Si–Cl and Si–H) on otherwise H-covered Si(001)-2×1, with one Ga atom in the nearest like top site that isn't bonded to the site", "sort": "recombinative desorption", "process": "epitaxy on Si from the vapour, or its doping, pretreatment or contamination", "equation": "Cl* + H* → HCl(g)", "surface": "H-covered Si(001)-2×1, with one Ga atom in the nearest like top site that isn't bonded to the site: rows of dimers, eight to a cell. Each dangling bond bears H, except on Ga and at the reacting site. The site is the two atoms of one dimer (Si and Si), of which the first bears Cl and the second H. In the equation, * marks a group on the surface.", "series": [{"series": "recombinative desorption, as a guest atom changes (reaction: Cl* + H* → HCl(g); crystal: Si; face: (001)-2×1; cover of the other sites: H; at the two atoms of one dimer (Si–Cl and Si–H))", "what_changes": "a guest atom", "here": "with one Ga atom in the nearest like top site that isn't bonded to the site"}, {"series": "recombinative desorption, as the reaction changes (crystal: Si; face: (001)-2×1; cover of the other sites: H; site: the two atoms of one dimer; a guest atom: with one Ga atom in the nearest like top site that isn't bonded to the site)", "what_changes": "the reaction", "here": "Cl* + H* → HCl(g), at the two atoms of one dimer (Si–Cl and Si–H)"}, {"series": "recombinative desorption, as the cover of the other sites changes (reaction: Cl* + H* → HCl(g); crystal: Si; face: (001)-2×1; a guest atom: with one Ga atom in the nearest like top site that isn't bonded to the site; at the two atoms of one dimer (Si–Cl and Si–H))", "what_changes": "the cover of the other sites", "here": "H"}, {"series": "recombinative desorption, as the site changes (reaction: Cl* + H* → HCl(g); crystal: Si; face: (001)-2×1; cover of the other sites: H; a guest atom: with one Ga atom in the nearest like top site that isn't bonded to the site)", "what_changes": "the site", "here": "at the two atoms of one dimer (Si–Cl and Si–H)"}], "method": {"slab": "The slab has 7 atomic layers, and was built at the bulk's r²SCAN+rVV10 lattice constants. Its lowest two layers are held, as is the underside's ending of H. The top's reconstruction and cover were chosen, and weren't tested against others. For this record DFT relaxed all but the 64 held atoms of the slab's 159 (GaSi₁₁₁H₄₆Cl), in a periodic cell of 15.37 by 15.37 Å at 90° (2.36 nm²) that is 25 Å high.", "dft": "Plane-wave PAW DFT in our DFT code, with a cutoff of 510 eV (around which the plane waves fade out), the single k-point (0.25, 0.25), Gaussian smearing of 0.02 eV and a dipole correction. Each gas is one molecule in a box, at the same cutoff. Structures were converged on r²SCAN+rVV10's own forces, to 0.03 eV/Å unless a doubt says otherwise, by our optimiser, in which a learned potential only chooses the next point. Each energy is then a single point with a search for lower electronic states, magnetic ones included. The values in HSE06-D3(BJ), rev-vdW-DF2 and RPBE are such single points on r²SCAN+rVV10's structures, and not those methods' own minima or saddles. RPBE has no dispersion term, so can put a state that dispersion binds, as it does a large adsorbed molecule, far too high.", "search": "Paths were searched with the potential PET-MAD (PET-MAD-S 1.6, learned from r²SCAN without spin), with D3(BJ) added. From 3 choices of reacting atoms it relaxed 95 poses with the bonds half made, tried to climb from 3 of them to saddles, and drove the bonds from 10 other starts, and found 4 paths, repeats included. One of the lowest paths was then tried in DFT. Each saddle has a negative curvature in DFT, and was followed down on both sides. A lower path, or another reaction altogether, may exist.", "zero_point_terms": "They are harmonic, from the vibrations of 8 atoms at and around the reacting bonds, with all the others held. Each is for r²SCAN+rVV10's own states, and needn't suit a method whose value is between others."}, "known_errors": ["This sort of step missed our check against measurements. Against 6 measured barriers to the desorption of H₂ from Si, Ge and diamond, and of HCl and HBr from Ge, with zero-point terms added and the lowest of our mechanisms for each, r²SCAN+rVV10 was off by 0.33 eV on average (15% of their mean size), and too high in 4. On the same structures the error was 0.34 eV (15%) in HSE06-D3(BJ), 0.43 eV (19%) in rev-vdW-DF2, 0.49 eV (21%) in RPBE. Of 8 differences over 0.3 eV between those cases, r²SCAN+rVV10 had the right sign in 8, and was off by 0.63 eV (39%) on average. Most of the references rest on desorption peaks with an assumed prefactor, and are uncertain by about 15%. The largest misses, on diamond, are each for one mechanism. ", "In 94 random steps of this kind, a second search with two to four times the tries found a path more than 0.1 eV lower, or one with no barrier, in 6, where barriers averaged 1.0 eV. Six slower ones hadn't ended, and neither search can find a mechanism that wasn't among its routes.", "On our structures, mostly of non-metals, VASP's single points repeated 133 of r²SCAN+rVV10's barriers to 0.008 eV on average (1% of their mean size), and 159 reaction energies to 0.012 eV (1%). A finer k-mesh moved such values by under 0.01 eV on average (under 1%), and by 0.17 eV at most.", "Energies are electronic ones, extrapolated to no smearing, with no zero-point, thermal or entropy terms and no spin–orbit coupling. They hold for this slab and coverage, and the slab's size wasn't varied for this case."], "doubts": ["Some of these results are doubtful; see the notes after them."], "reacting_bonds": {"site_and_mechanism": "the two groups join and leave", "bonds_to_form": ["Cl159–H158"], "bonds_to_break": ["Si12–H158"], "pairs_that_the_search_drew_together": ["Si11–H158"], "bonds_free_to_break_or_stay": ["Si11–Cl159"]}, "outcome": "One saddle was found on the path. The path's largest rise is from the surface before the step to the products apart.", "values": [{"quantity": "barrier", "definition": "The energy of the saddle less that of the surface before the step.", "eV": {"r²SCAN+rVV10": 2.81, "HSE06-D3(BJ)": 2.71, "rev-vdW-DF2": 2.55, "RPBE": 2.51}, "agreement": "The slab's 3 methods with dispersion span 0.26 eV, or 9% of r²SCAN+rVV10's value.", "zero_point_term_to_add_eV": {"r²SCAN+rVV10": -0.06}}, {"quantity": "reverse barrier", "definition": "The energy of the saddle less that of the path's end.", "eV": {"r²SCAN+rVV10": 0.02, "HSE06-D3(BJ)": 0.02, "rev-vdW-DF2": 0.02, "RPBE": 0.0}, "agreement": "The slab's 3 methods with dispersion span 0.00 eV.", "zero_point_term_to_add_eV": {"r²SCAN+rVV10": -0.01}}, {"quantity": "largest rise", "definition": "Each method's own largest rise from one state to a later one, between the reactants and the products, among the states that it calculated. In r²SCAN+rVV10 it's from the surface before the step to the products apart.", "eV": {"r²SCAN+rVV10": 3.03, "HSE06-D3(BJ)": 2.99, "rev-vdW-DF2": 2.77, "RPBE": 2.51}, "agreement": "The slab's 3 methods with dispersion span 0.26 eV, or 9% of r²SCAN+rVV10's value.", "zero_point_term_to_add_eV": {"r²SCAN+rVV10": -0.08}}, {"quantity": "reaction energy", "definition": "The energy of the products apart less that of the surface before the step. It's negative where the step releases energy. The surface after is the lowest of 3 relaxed forms.", "eV": {"r²SCAN+rVV10": 3.03, "HSE06-D3(BJ)": 2.99, "rev-vdW-DF2": 2.77, "RPBE": 2.46}, "agreement": "The slab's 3 methods with dispersion agree on the sign, and span 0.26 eV, or 9% of r²SCAN+rVV10's value. RPBE, without dispersion, has the same sign as r²SCAN+rVV10.", "zero_point_term_to_add_eV": {"r²SCAN+rVV10": -0.08}}, {"quantity": "reaction energy before anything leaves", "definition": "The energy of the path's end less that of the surface before the step.", "eV": {"r²SCAN+rVV10": 2.79, "HSE06-D3(BJ)": 2.69, "rev-vdW-DF2": 2.53, "RPBE": 2.51}, "agreement": "The slab's 3 methods with dispersion agree on the sign, and span 0.26 eV, or 9% of r²SCAN+rVV10's value. RPBE, without dispersion, has the same sign as r²SCAN+rVV10.", "zero_point_term_to_add_eV": {"r²SCAN+rVV10": -0.05}}, {"quantity": "desorption energy of what leaves", "definition": "The energy of the products apart less that of the path's end. It includes the surface's relaxation afterwards, and no barrier to it was searched for.", "eV": {"r²SCAN+rVV10": 0.24, "HSE06-D3(BJ)": 0.29, "rev-vdW-DF2": 0.24, "RPBE": -0.05}, "agreement": "The slab's 3 methods with dispersion agree on the sign, and span 0.05 eV, or 21% of r²SCAN+rVV10's value. RPBE, without dispersion, has the opposite sign to r²SCAN+rVV10.", "zero_point_term_to_add_eV": {"r²SCAN+rVV10": -0.03}}], "rate_constants": {"about": "log₁₀ of rates in s⁻¹ over one saddle at one site, by harmonic transition-state theory. Each takes its method's energies, and r²SCAN+rVV10's quantum vibrations of the atoms that the zero-point terms cover, with those under 50 cm⁻¹ raised to that. The spread is that of the methods with dispersion. It isn't the whole error, since tunnelling, other paths, anharmonic motion and the other atoms' entropy are left out. None is given where a barrier is too low for the theory, or from a molecule that the method binds by under 3kT. They haven't been checked against measurements, and aren't rates of growth or etching.", "tables": [{"of": "From the surface before the step over the saddle. The products lie above this saddle, so the whole step can be far slower.", "rates": [{"celsius": 400, "log10_per_second": {"r²SCAN+rVV10": -6.1, "HSE06-D3(BJ)": -5.4, "rev-vdW-DF2": -4.2, "RPBE": -3.8}, "spread_in_decades": 1.9}, {"celsius": 600, "log10_per_second": {"r²SCAN+rVV10": -1.3, "HSE06-D3(BJ)": -0.7, "rev-vdW-DF2": 0.2, "RPBE": 0.5}, "spread_in_decades": 1.5}, {"celsius": 800, "log10_per_second": {"r²SCAN+rVV10": 1.8, "HSE06-D3(BJ)": 2.2, "rev-vdW-DF2": 3.0, "RPBE": 3.2}, "spread_in_decades": 1.2}, {"celsius": 1000, "log10_per_second": {"r²SCAN+rVV10": 3.9, "HSE06-D3(BJ)": 4.3, "rev-vdW-DF2": 4.9, "RPBE": 5.1}, "spread_in_decades": 1.0}]}]}, "notes": ["HSE06-D3(BJ)'s values are less sure, since the program warned of the saddle, the path's end and the surface after the step (dispersion reference change)."], "states": {"about": "All of these are r²SCAN+rVV10's, unless a key names another method. An atom's number is its place in the cell, and a bonded neighbour is any atom within about 1.3 times the sum of the covalent radii, which at a saddle can be a mere contact. Energies count from the surface before the step, with any arriving gas far away. An imaginary wavenumber is from DFT's curvature along a direction that the optimiser's model gave, so its size is a lower limit. Stiff vibrations are the harmonic ones above 1300 cm⁻¹, of the atoms around the reacting bonds alone. Bader's charges are left out where their basins were doubtful, and on a slab with covalent bonds between like atoms, where their signs can mislead. Löwdin's are on another scale, and are too positive by the electrons that their orbitals miss, as their mean shows. A slab's gap and edges are those of the whole thin slab at its k-points, surface states and underside included, so they aren't the material's own. Those points omit Γ, so they can overstate even the slab's gap, and serve only to compare states. Where a molecule has no bound empty level, its LUMO is a state of its box. The dipole is the whole cell's, and is positive where its positive end is on top.", "in_order": [{"state": "the surface before the step", "is": "a minimum", "energy_eV": 0.0, "lengths_Å": {"Cl159–H158": 3.69, "Si12–H158": 1.49, "Si11–H158": 3.24, "Si11–Cl159": 2.09}, "stiff_vibrations_per_cm": [2162], "bonded_neighbours_Å": {"Si11": "Cl159 2.09, Si23 2.33, Si27 2.34, Si12 2.41", "Si12": "H158 1.49, Si28 2.35, Si24 2.36, Si11 2.41", "H158": "Si12 1.49", "Cl159": "Si11 2.09"}, "loewdin_charges_e": {"Si11": 0.38, "Si12": 0.14, "H158": -0.04, "Cl159": -0.25, "mean of all atoms": 0.04}, "gap_eV": {"r²SCAN+rVV10": 1.76, "HSE06-D3(BJ)": 2.22}, "band_edges_from_the_vacuum_eV": {"r²SCAN+rVV10": {"highest_filled": -5.38, "lowest_empty": -3.62}, "HSE06-D3(BJ)": {"highest_filled": -5.62, "lowest_empty": -3.4}}, "dipole_e_Å": 0.13}, {"state": "the path's start", "is": "a minimum", "energy_eV": 0.0, "lengths_Å": {"Cl159–H158": 3.69, "Si12–H158": 1.49, "Si11–H158": 3.24, "Si11–Cl159": 2.09}}, {"state": "the saddle", "is": "a saddle", "energy_eV": 2.81, "lengths_Å": {"Cl159–H158": 1.28, "Si12–H158": 4.03, "Si11–H158": 3.29, "Si11–Cl159": 3.15}, "angles_deg": {"Si12–H158–Cl159": 98, "Si11–Cl159–H158": 85}, "imaginary_wavenumber_per_cm": 106, "stiff_vibrations_per_cm": [2927], "bonded_neighbours_Å": {"Si11": "Si23 2.31, Si27 2.32, Si12 2.33", "Si12": "Si11 2.33, Si28 2.39, Si24 2.40", "H158": "Cl159 1.28", "Cl159": "H158 1.28"}, "loewdin_charges_e": {"Si11": 0.25, "Si12": -0.18, "H158": 0.28, "Cl159": -0.13, "mean of all atoms": 0.04}, "gap_eV": {"r²SCAN+rVV10": 1.29, "HSE06-D3(BJ)": 1.69}, "dipole_e_Å": 0.33}, {"state": "the path's end", "is": "a minimum", "energy_eV": 2.79, "lengths_Å": {"Cl159–H158": 1.29, "Si12–H158": 4.39, "Si11–H158": 3.31, "Si11–Cl159": 3.15}, "stiff_vibrations_per_cm": [2828], "bonded_neighbours_Å": {"Si11": "Si23 2.31, Si27 2.32, Si12 2.33", "Si12": "Si11 2.33, Si28 2.39, Si24 2.39", "H158": "Cl159 1.29", "Cl159": "H158 1.29"}, "loewdin_charges_e": {"Si11": 0.26, "Si12": -0.16, "H158": 0.27, "Cl159": -0.13, "mean of all atoms": 0.04}, "gap_eV": {"r²SCAN+rVV10": 1.27, "HSE06-D3(BJ)": 1.67}, "dipole_e_Å": 0.23}, {"state": "the surface after the step", "is": "a minimum", "bonded_neighbours_Å": {"Si11": "Si23 2.30, Si12 2.31, Si27 2.31", "Si12": "Si11 2.31, Si28 2.38, Si24 2.39"}, "loewdin_charges_e": {"Si11": 0.23, "Si12": -0.15, "mean of all atoms": 0.04}, "gap_eV": {"r²SCAN+rVV10": 1.17, "HSE06-D3(BJ)": 1.56}, "band_edges_from_the_vacuum_eV": {"r²SCAN+rVV10": {"highest_filled": -5.08, "lowest_empty": -3.91}, "HSE06-D3(BJ)": {"highest_filled": -5.27, "lowest_empty": -3.7}}, "dipole_e_Å": 0.2}, {"state": "the leaving gas", "is": "a molecule of HCl", "lengths_Å": {"Cl159–H158": 1.28}, "stiff_vibrations_per_cm": [2971], "bonded_neighbours_Å": {"H158": "Cl159 1.28", "Cl159": "H158 1.28"}, "loewdin_charges_e": {"H158": 0.28, "Cl159": -0.19, "mean of all atoms": 0.05}, "homo_lumo_gap_eV": {"r²SCAN+rVV10": 7.77, "HSE06-D3(BJ)": 8.29}}]}, "structures": {"about": "Positions in Å of the reacting groups and the atoms that hold them, with the vacuum along +z. The slab is periodic in its plane, so two bonded atoms may be printed a cell apart. The minima and saddles are r²SCAN+rVV10's.", "the path's start": "Si11 8.42 7.73 14.95; Si12 10.83 7.69 14.98; Si23 7.74 5.84 13.78; Si24 11.46 5.77 13.78; Si27 7.80 9.64 13.75; Si28 11.43 9.61 13.76; H158 11.32 7.71 16.39; Cl159 7.67 7.75 16.90", "the saddle": "Si11 8.76 7.72 14.54; Si12 10.98 7.70 15.25; Si23 7.74 5.80 13.78; Si24 11.45 5.83 13.82; Si27 7.80 9.67 13.73; Si28 11.42 9.55 13.80; H158 7.82 8.86 17.48; Cl159 7.03 7.90 17.15", "the path's end": "Si11 8.77 7.73 14.56; Si12 10.99 7.70 15.25; Si23 7.73 5.81 13.80; Si24 11.45 5.83 13.82; Si27 7.81 9.66 13.71; Si28 11.42 9.54 13.80; H158 7.38 9.54 16.96; Cl159 7.11 8.30 17.18"}, "notes_on_the_results": {"doubts": ["At the saddle none of the step's own bonds is clearly forming or breaking: each is either well beyond a bond's length or little changed by the unstable mode, in which H158 moves most. So it's either a very loose saddle or that of another motion on the way, such as a group's turning. Values that rest on it are this path's, and a better path may lie lower."]}, "run_times": ["relaxations with the learned potential PET-MAD and D3(BJ) (159 atoms): 44 s on 8 vCPUs (AMD EPYC).", "search for the step's paths with the learned potential PET-MAD and D3(BJ) (159 atoms): 5,467 s on 16 vCPUs (AMD EPYC).", "r²SCAN+rVV10 relaxation in our DFT code, with the learned potential PET-MAD choosing the steps, 4 runs (157 to 159 atoms): 77 to 222 s each on 16 vCPUs (AMD EPYC, Intel Xeon).", "r²SCAN+rVV10 single point in our DFT code, with a search for lower electronic states, 8 runs (157 to 159 atoms): 129 to 520 s each on 16 vCPUs (AMD EPYC).", "r²SCAN+rVV10 search for saddles and their ends in our DFT code, with the learned potential PET-MAD choosing the steps (159 atoms): 1,242 s on 16 vCPUs (AMD EPYC).", "r²SCAN+rVV10 relaxation of a molecule in our DFT code, with the learned potential PET-MAD choosing the steps (2 atoms): 25 s on 8 vCPUs (AMD EPYC).", "r²SCAN+rVV10 single point of a molecule in our DFT code, with a search for lower electronic states (2 atoms): 23 s on 8 vCPUs (AMD EPYC).", "rev-vdW-DF2 single point of a molecule in our DFT code, with a search for lower electronic states (2 atoms): 17 s on 8 vCPUs (AMD EPYC).", "RPBE single point of a molecule in our DFT code, with a search for lower electronic states (2 atoms): 10 s on 8 vCPUs (AMD EPYC).", "HSE06-D3(BJ) single point of a molecule in our DFT code, with a search for lower electronic states (2 atoms): 17 s on 8 vCPUs (AMD EPYC).", "rev-vdW-DF2 single point in our DFT code, with a search for lower electronic states (159 atoms): 113 s on 16 vCPUs (AMD EPYC).", "RPBE single point in our DFT code, with a search for lower electronic states (159 atoms): 96 s on 16 vCPUs (AMD EPYC).", "HSE06-D3(BJ) single point in our DFT code, with a search for lower electronic states (159 atoms): 20 s on one H200.", "rev-vdW-DF2 single points on 3 structures in our DFT code, with a search for lower electronic states (159 atoms): 330 s on 16 vCPUs (AMD EPYC).", "RPBE single points on 3 structures in our DFT code, with a search for lower electronic states (159 atoms): 301 s on 16 vCPUs (AMD EPYC).", "HSE06-D3(BJ) single points on 3 structures in our DFT code, with a search for lower electronic states (159 atoms): 61 s on one H200.", "r²SCAN+rVV10 force constants by finite differences in our DFT code, 4 runs (157 to 159 atoms): 633 to 1,035 s each on 16 vCPUs (AMD EPYC).", "r²SCAN+rVV10 force constants by finite differences in our DFT code (2 atoms): 35 s on 8 vCPUs (AMD EPYC)."]}